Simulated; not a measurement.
{"formula": "BaPr2Sc2O7", "space_group": "P4_2/mnm", "property": "point defect", "of": {"defect": "N on O's site", "site": ["O", "8j", 0.3087, 0.3087, 0.2918]}, "method": {"name": "HSE06 supercell at one k-point, with the atoms held where r²SCAN left them after a search in PBEsol, and corrected for its size", "program": "VASP 6.6.1, with our DFT code for the band gap and the permittivities, and pydefect 0.10.1 for the correction"}, "notes": ["Charges from +3 to −1 were calculated, in a supercell of 192 atoms whose images lie 11.6 Å apart. There, at one mean-value k-point, away from Γ, VASP relaxed 21 defect structures with PBEsol, and then, with r²SCAN, the best at each charge that the defect held. A relaxation stops, often at its first step in the second functional, once it is predicted to gain under 4 meV more in the first or 8 meV in the second, and that gain is counted. One that runs out of steps may have up to 50 meV left. The size correction (after Kumagai and Oba) uses a static permittivity of 21. Of three sites it is on the one that is lowest at a charge of −1, by 0.02 and 0.20 eV in PBEsol. Its other charges were started only there, and on another site its levels may differ. Of the five sites that O has, only three were calculated.", "A real Pr ion may take a hole itself, and turn tetravalent, so a state or level that has holes on other atoms may not be real.", "The remaining notes are on the crystal's structure and ground state.", "Pr is calculated as trivalent, with its 4f electrons held in the core, so their moment and levels are left out. Its PAW file is pslibrary's, regenerated with an added f projector that was set by agreement with VASP.", "Pr's filled 4f level can really lie above the anions' bands, and narrow the gap greatly.", "The gap in r²SCAN is usually too narrow, unless a real 4f level lies inside it."], "caution": "Some of these results are doubtful; see the notes after them.", "structure": {"cell": {"a": 5.812, "c": 20.51}, "sites": [["Ba", "4f", 0.2408, 0.2408, 0], ["Pr", "8j", 0.2278, 0.2278, 0.1836], ["Sc", "8j", 0.2436, 0.2436, 0.3996], ["O", "4e", 0, 0, 0.0939], ["O", "4e", 0, 0, 0.3736], ["O", "4g", 0.283, 0.717, 0], ["O", "8h", 0, 0.5, 0.1116], ["O", "8j", 0.3087, 0.3087, 0.2918]], "relaxed_in": "r²SCAN", "starting_structure": "a calculated one from the Materials Project"}, "values": {"host_band_gap_eV": 5.18, "stable_charges": [3, 2, 1, 0, -1], "further_charges_may_be_stable": true, "transition_levels": [{"charges": "+3/+2", "above_valence_band_eV": 1.1, "below_conduction_band_eV": 4.08}, {"charges": "+2/+1", "above_valence_band_eV": 1.43, "below_conduction_band_eV": 3.74}, {"charges": "+1/0", "above_valence_band_eV": 1.66, "below_conduction_band_eV": 3.52}, {"charges": "0/-1", "above_valence_band_eV": 2.12, "below_conduction_band_eV": 3.06}]}, "ground_state": {"method": "r²SCAN", "program": "our DFT code", "energy_above_hull_meV_per_atom": 0, "magnetic_order_without_4f_moments": "none"}, "notes_on_the_results": {"notes": ["VASP then ran HSE06 on five of the defect's structures and on the perfect cell, with the atoms held. Those are the states that were stable in r²SCAN or might become so, and the hybrid hasn't tested any other charge. The valence-band top is the perfect cell's highest level, moved by r²SCAN's step from its k-point to the true top, and the gap of 5.2 eV is HSE06's by our DFT code. The 4f electrons of Pr are held in the core, so any band edge, level or trapping that they would bring is left out.", "As the Fermi level rises through the gap, the defect's charge goes from +3 to +2, then +1, then 0, then −1. (+3/+2) lies 1.10 eV above the valence-band top and 4.08 eV below the conduction-band bottom. (+2/+1) lies 1.43 eV above the valence-band top and 3.74 eV below the conduction-band bottom. (+1/0) lies 1.66 eV above the valence-band top and 3.52 eV below the conduction-band bottom. (0/−1) lies 2.12 eV above the valence-band top and 3.06 eV below the conduction-band bottom.", "Counting from the valence-band top, the study from r²SCAN's energies, in the same gap, has (+3/+2) at 1.06 eV; (+2/+1) at 1.41 eV; (+1/0) at 1.48 eV; (0/−1) at 2.15 eV.", "At a charge of −1, it has 1 Sc at 2.19 Å and 3 Pr at 2.29 to 2.47 Å, where O had 1 Sc at 2.27 Å and 3 Pr at 2.32 to 2.50 Å. At a charge of 0, with one unpaired electron and 81% of the atoms' spin on one N, it has 1 Sc at 2.32 Å and 3 Pr at 2.39 to 2.59 Å, where O had 1 Sc at 2.27 Å and 3 Pr at 2.32 to 2.50 Å. At a charge of +1, it has 1 O at 1.55 Å, 1 Sc at 2.28 Å and 2 Pr at 2.43 to 2.51 Å, where O had 1 Sc at 2.27 Å and 3 Pr at 2.32 to 2.50 Å (of which 1 Pr is now 3.64 Å away), and lies 1.0 Å off the site. At a charge of +2, with one unpaired electron and 68% of the atoms' spin on one N, it has 1 O at 1.41 Å, 1 Sc at 2.43 Å and 1 Pr at 2.54 Å, where O had 1 Sc at 2.27 Å and 3 Pr at 2.32 to 2.50 Å (of which 2 Pr are now 2.65 to 3.80 Å away), and lies 1.2 Å off the site. At a charge of +3, with two unpaired electrons and 86% of the atoms' spin on one N and one O, it has 1 O at 1.30 Å and 1 Pr at 2.67 Å, where O had 1 Sc at 2.27 Å and 3 Pr at 2.32 to 2.50 Å (of which 2 Pr are now 2.70 to 3.71 Å away and 1 Sc is now 2.49 Å away), and lies 1.1 Å off the site, and one O atom has moved 0.9 Å towards the defect's site.", "At a charge of +3, HSE06 leaves a force of 1.3 eV/Å, net of any in the perfect cell, on an atom, so that state might gain up to some tenths of an eV by relaxing.", "No charge more positive than +3 was calculated, though it may reach one, so a level may be missing. Each charge's spin was chosen at a k-point that splits degenerate levels, and in PBEsol unless another came close there, so a higher one may be the true one. Only the nearest neighbours are listed, so longer bonds may be left out.", "The charge +1 is stable by only 0.11 eV, which is within this method's error, so it may not be stable at all. HSE06 often makes so wide a gap too narrow, by a few tenths of an eV or, in the widest, by over 2 eV, so levels may lie further from one edge or both than is given, and one just inside the true gap may be missed."], "on_the_method": {"known_error": "Only two deep acceptors' levels were checked, which were 0.06 and 0.13 eV deeper than measured."}}, "run_times": {"this_property": ["Our DFT code, r²SCAN single point (48 atoms, 16 k-points): 26 s on 4 vCPUs (AMD EPYC).", "Our DFT code, HSE06 single point with band energies (48 atoms, 16 k-points, bands at 1 k-point): 3.0 min on 32 vCPUs (Intel Xeon).", "Our DFT code, r²SCAN single point with band energies (48 atoms, 36 k-points, bands at 4 k-points): 16 s on 16 vCPUs (AMD EPYC).", "Our DFT code, r²SCAN DFPT Γ-point phonons, permittivity and Born charges with their ground state (48 atoms, 16 k-points, 16-point k-mesh for the field's response in a reduced basis): 40 min on 16 vCPUs (AMD EPYC).", "pydefect, finite-size charge corrections, 26 runs: 2 to 5 s each on 4 vCPUs, summing to 90 s.", "Its runs, timed or not, include those on the perfect crystal, and the semilocal search for the defect's structures."]}}